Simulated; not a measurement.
{"formula": "BiOI", "space_group": "P4/nmm", "property": "relaxed structure and ground state", "method": {"name": "revPBE", "program": "dft", "in_general": "The crystal is relaxed with density functional theory in a plane-wave PAW code, using revPBE, a GGA functional, with spin. DFT starts from a learned potential's guess (PET-MAD or PET-OMat) where that lies near the starting structure, and from the starting structure too where the guess goes far. A few collinear magnetic orders are tried wherever a moment survives, and the relaxation keeps the starting symmetry unless such an order lowers it. All this is at 0 K, for perfectly ordered crystals, without zero-point energy, spin–orbit coupling, a Hubbard U or long-range dispersion forces.", "caveats": ["Spin–orbit coupling, which is left out, may narrow or close this gap. In our tests on 266 insulators with bismuth, pooled over methods from PBE and r²SCAN to hybrids and G₀W₀, it took 0.45 eV off the gap in the median, and up to 1.7."]}, "caution": "Some of these results are doubtful; see the notes after them.", "structure": {"origin_choice": 2, "cell": {"a": 4.061, "c": 12.343}, "sites": [["Bi", "2c", 0.25, 0.25, 0.1005], ["O", "2a", 0.75, 0.25, 0], ["I", "2c", 0.25, 0.25, 0.7455]], "relaxed_in": "revPBE", "starting_structure": "a measured one from the Crystallography Open Database", "before_relaxation": {"space_group": "P4/nmm", "origin_choice": 2, "cell": {"a": 3.994, "c": 9.155}, "sites": [["Bi", "2c", 0.25, 0.25, 0.1336], ["O", "2a", 0.75, 0.25, 0], ["I", "2c", 0.25, 0.25, 0.6659]]}}, "values": {"volume_Å3_per_atom": 33.92, "density_g_per_cm3": 5.74, "formation_energy_eV_per_atom": -0.865, "band_gap_eV": 1.5, "least_direct_gap_eV": 1.87, "magnetic_order": "none"}, "measured": ["Measured at 295 K: a = 3.994 Å and c = 9.155 Å (Kandanapitiye et al., Inorganic Chemistry, 2014; COD 4341500). The relaxed volume is 39.4% larger. In the measured cell, the relaxed fractional coordinates put every atom within 0.73 Å of its measured place."], "notes_on_the_results": {"notes": ["Relaxed BiOI: space group P4/nmm, 6 atoms in the primitive cell, 33.92 Å³ per atom, 5.74 g/cm³", "Neighbours: Bi has 4 O at 2.38 Å and 4 I at 3.44 Å [BiO₄I₄ square antiprism]. O has 4 Bi at 2.38 Å. I has 4 Bi at 3.44 Å. The shortest Bi–Bi distance is 3.79 Å.", "The strongest bonds, judged by their lengths, form layers, and the shortest contact between those is I–I at 6.71 Å.", "DFT ends in this structure from a learned potential's guess, which lay near the starting structure.", "Formation energy: −0.865 eV per atom, from rhombohedral Bi (space group R-3m), O₂ molecules and solid I₂ (space group Cmce).", "Magnetism: no moments survive from a start with parallel spins.", "Band gap (revPBE): 1.50 eV, indirect, from a point near k = (0.49, 0, 0) to Γ. The least direct gap is 1.87 eV, at Γ. Spin–orbit coupling, which is left out, may narrow or close this gap. In our tests on 266 insulators with bismuth, pooled over methods from PBE and r²SCAN to hybrids and G₀W₀, it took 0.45 eV off the gap in the median, and up to 1.7. Here k is in the reciprocal axes of the conventional cell."], "on_the_method": {"caveats": ["Its layers, chains or molecules are all but unbound in this functional, so its volume probably depends on where the relaxation stopped."]}}, "run_times": {"this_calculation": ["revPBE single point (6 atoms, 64 k-points, spin-polarised): 5 s on 4 vCPUs (AMD EPYC).", "revPBE relaxation, 3 runs (6 atoms): from 5 s (50 k-points, 2 steps) to 16 s (64 k-points, 13 steps) on 4 vCPUs (AMD EPYC), summing to 26 s.", "revPBE single point with band energies, 3 runs (6 atoms, 50 k-points): from 4 s (bands at 41 k-points) to 5 s (bands at 7 k-points) on 4 vCPUs (AMD EPYC), summing to 13 s.", "Together these used 2.9 vCPU-minutes."]}}